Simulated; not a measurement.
{"formula": "YMgInS4", "space_group": "Imma", "property": "phonon spectrum", "method": {"name": "harmonic phonons by finite displacements in r²SCAN", "program": "The DFT code for the forces and phonopy 4.13 for the dynamical matrices, with our own scripts for the force constants, their interpolation and the sums", "known_error": "In our tests of r²SCAN on insulators without moments, the highest optical frequency at Γ, without any longitudinal shift, was typically 1.3% from the measured one (91 crystals) and the entropy at 298 K 1.2% (62), with nine in ten within about 6 and 4%, but one soft polar mode was 30% too low. Those tests had phonopy's usual interpolation, and not this one, which hasn't been tested against measurement. It's least sure for the softest sound waves, which it can make too stiff or too soft, and so for the displacements, above all in layers, chains or molecules."}, "notes": ["The force constants are from frozen waves at 5 distinct wavevectors, on a superlattice that is at least 15 Å across.", "The LO–TO splitting is from Born charges and ε∞ found by perturbation theory with r²SCAN.", "The optical frequencies at Γ are without the shift of the longitudinal modes.", "The sums over the modes are given whether or not the crystal survives to each temperature, and leave out anharmonicity and thermal expansion.", "An instability between the calculated wavevectors could be missed, as could a weak one to a uniform strain.", "The Debye temperature is that of a Debye spectrum with the same mean frequency, and can lie far from the usual one, which rests on the sound waves.", "Wavevectors q are in the reciprocal axes of the conventional cell.", "The remaining notes are on the crystal's structure and ground state.", "The gap in r²SCAN is typically 20 to 30% too narrow, by our tests."], "values": {"has_imaginary_modes": false, "highest_frequency_cm-1": 380, "optical_frequencies_at_gamma_cm-1": [70, 72, 77, 87, 90, 91, 92, 95, 102, 127, 137, 158, 168, 184, 201, 212, 218, 220, 220, 224, 225, 226, 233, 234, 244, 249, 253, 255, 256, 264, 282, 302, 302, 302, 303, 303, 313, 352, 359], "highest_longitudinal_frequency_at_gamma_cm-1": 380, "frequencies_at_zone_boundary_cm-1": {"q = (1/2, 0, 1/2)": [49, 50, 65, 66, 68, 77, 86, 93, 94, 109, 112, 154, 157, 158, 173, 176, 176, 184, 201, 213, 215, 216, 221, 222, 223, 224, 227, 237, 247, 250, 254, 259, 270, 292, 296, 301, 304, 309, 329, 340, 366, 372], "q = (0, 1/2, 1/2)": [54, 55, 57, 60, 80, 83, 90, 94, 108, 114, 125, 132, 139, 139, 161, 176, 182, 184, 196, 213, 217, 220, 222, 230, 233, 235, 235, 244, 247, 248, 260, 264, 268, 280, 298, 300, 300, 302, 340, 347, 356, 367], "q = (0, 0, 1)": [60, 63, 72, 77, 84, 84, 89, 97, 101, 105, 122, 138, 144, 156, 169, 170, 170, 205, 207, 214, 216, 217, 218, 222, 229, 231, 232, 235, 237, 248, 261, 272, 276, 283, 298, 299, 304, 308, 332, 345, 345, 366], "q = (1/2, 1/2, 0)": [65, 65, 71, 71, 86, 86, 95, 95, 107, 107, 125, 125, 152, 152, 174, 174, 188, 188, 191, 191, 213, 213, 222, 222, 233, 233, 241, 241, 250, 250, 262, 262, 280, 280, 300, 300, 301, 301, 345, 345, 352, 352]}, "dispersion_cm-1": {"(ζ, 0, 0)": {"ζ = 0": [0, 0, 0, 70, 72, 77, 87, 90, 92, 95, 99, 102, 127, 137, 158, 168, 184, 201, 212, 218, 220, 221, 225, 226, 226, 233, 234, 244, 249, 253, 255, 256, 282, 283, 302, 303, 303, 303, 313, 352, 359, 380], "ζ = 1/2*": [45, 62, 73, 74, 80, 80, 80, 82, 95, 101, 110, 138, 155, 163, 169, 179, 183, 192, 202, 204, 211, 218, 220, 222, 224, 230, 233, 234, 244, 252, 252, 261, 279, 287, 299, 301, 302, 310, 327, 341, 361, 371], "ζ = 1": [60, 63, 72, 77, 84, 84, 89, 97, 101, 105, 122, 138, 144, 156, 169, 170, 170, 205, 207, 214, 216, 217, 218, 222, 229, 231, 232, 235, 237, 248, 261, 272, 276, 283, 298, 299, 304, 308, 332, 345, 345, 366]}, "(0, ζ, 0)": {"ζ = 0": [0, 0, 0, 70, 72, 77, 87, 90, 91, 92, 95, 102, 127, 137, 158, 168, 184, 201, 212, 218, 220, 224, 225, 226, 233, 234, 244, 249, 253, 255, 256, 264, 268, 282, 302, 302, 303, 303, 313, 352, 359, 366], "ζ = 1/2*": [48, 60, 62, 78, 84, 86, 87, 98, 101, 112, 113, 120, 128, 150, 161, 182, 185, 193, 194, 206, 212, 222, 224, 227, 233, 235, 236, 243, 244, 258, 261, 263, 272, 280, 299, 300, 301, 304, 337, 350, 352, 360], "ζ = 1": [60, 63, 72, 77, 84, 84, 89, 97, 101, 105, 122, 138, 144, 156, 169, 170, 170, 205, 207, 214, 216, 217, 218, 222, 229, 231, 232, 235, 237, 248, 261, 272, 276, 283, 298, 299, 304, 308, 332, 345, 345, 366]}, "(0, 0, ζ)": {"ζ = 0": [0, 0, 0, 70, 72, 77, 87, 91, 92, 92, 95, 102, 129, 137, 158, 168, 184, 201, 212, 220, 220, 224, 225, 226, 233, 234, 244, 244, 249, 253, 256, 256, 264, 291, 302, 303, 303, 303, 313, 352, 359, 373], "ζ = 1/2*": [44, 45, 71, 74, 79, 80, 82, 86, 95, 96, 102, 118, 137, 149, 157, 177, 190, 206, 206, 212, 216, 222, 225, 228, 229, 231, 232, 236, 247, 253, 259, 263, 267, 283, 300, 303, 304, 310, 319, 347, 362, 364], "ζ = 1": [60, 63, 72, 77, 84, 84, 89, 97, 101, 105, 122, 138, 144, 156, 169, 170, 170, 205, 207, 214, 216, 217, 218, 222, 229, 231, 232, 235, 237, 248, 261, 272, 276, 283, 298, 299, 304, 308, 332, 345, 345, 366]}}, "density_of_states": {"bin_width_cm-1": 20, "percent_of_modes": [0, 1, 3, 8, 10, 4, 4, 4, 5, 6, 8, 13, 9, 5, 5, 7, 2, 5, 2]}, "mean_frequency_cm-1": 201, "mean_frequency_by_element_cm-1": {"Y": 148, "Mg": 209, "In": 124, "S": 232}, "debye_temperature_of_the_mean_frequency_K": 386, "widest_gap_cm-1": 0, "zero_point_energy_meV_per_atom": 37.4, "vibrational_free_energy_meV_per_atom": {"50 K": 37, "100 K": 34, "200 K": 18, "298 K": -8, "600 K": -131, "1000 K": -352}, "vibrational_entropy_J_per_K_mol_atoms": {"50 K": 2.8, "100 K": 9.3, "200 K": 21.3, "298 K": 30.0, "600 K": 46.6, "1000 K": 59.1}, "isochoric_heat_capacity_J_per_K_mol_atoms": {"50 K": 5.6, "100 K": 13.4, "200 K": 20.6, "298 K": 22.8, "600 K": 24.4, "1000 K": 24.7}, "isochoric_specific_heat_at_298_K_J_per_g_K": 0.448, "mean_on_site_force_constant_N_per_m": {"Y": 149, "Mg": 69, "In": 143, "S": 114}, "rms_displacement_along_one_axis_at_298_K_Å": {"Y": 0.099, "Mg": 0.115, "In": 0.095, "S": 0.099}, "rms_displacement_along_one_axis_at_0_K_Å": {"Y": 0.042, "Mg": 0.063, "In": 0.04, "S": 0.053}, "rms_displacement_by_axis_at_298_K_Å": {"Y": {"a": 0.105, "b": 0.089, "c": 0.102}, "Mg": {"a": 0.11, "b": 0.12, "c": 0.114}, "In": {"a": 0.095, "b": 0.095, "c": 0.096}, "S": {"a": 0.097, "b": 0.099, "c": 0.1}}}, "structure": {"cell": {"a": 7.718, "b": 7.772, "c": 10.917}, "sites": [["Y", "4a", 0, 0, 0], ["Mg", "4c", 0.25, 0.25, 0.25], ["In", "4e", 0, 0.25, 0.6317], ["S", "8h", 0, 0.0213, 0.2485], ["S", "8i", 0.2446, 0.25, 0.0089]], "relaxed_in": "r²SCAN", "starting_structure": "a calculated one from the Alexandria database"}, "ground_state": {"method": "r²SCAN", "program": "dft", "energy_above_hull_meV_per_atom": 28, "magnetic_order": "none"}, "notes_on_the_results": {"notes": ["For the interpolation, each force constant, apart from the dipoles' part, which is summed by Ewald's method, is shared among its pair's periodic images, with weights that fall as the seventh power of their distance, and the shares are then adjusted to meet Born and Huang's conditions of rotational invariance and zero stress. That leaves the modes at the superlattice's own wavevectors as they were calculated.", "The zone's boundary is listed only where a wave doubles the cell. The softest mode there has 40% of its kinetic energy on Y, 31% on S and 25% on In. Y moves furthest.", "The spectrum has no gap wider than 6 cm⁻¹.", "The dispersion's lines are in the reciprocal axes of the conventional cell, and run from Γ up to the wave that doubles the primitive cell. A point with * is interpolated, which is least sure for the lowest branches, and can make a real mode imaginary, or an imaginary one real. At ζ = 0 the longitudinal modes have their shift for that direction."]}, "run_times": {"this_property": ["r²SCAN single point, 19 runs (14 atoms, 4×4×4 k-mesh): 16 to 34 s each on 4 vCPUs (AMD EPYC), summing to 8.8 min.", "r²SCAN single point, 46 runs (28 atoms, 32 k-points): 14 to 24 s each on 16 vCPUs, summing to 13 min.", "r²SCAN DFPT permittivity and Born charges with their ground state (14 atoms, 4×4×4 k-mesh, 5×5×5 k-mesh for the density and further k-points of its own for the field's response): 59 s on 16 vCPUs (AMD EPYC).", "phonopy, phonon spectrum and thermal properties from given force constants (14 atoms): 4 s on 4 vCPUs (AMD EPYC).", "phonopy, phonon spectrum and thermal properties from given force constants (14 atoms): 23 s on 1 vCPU (Intel Xeon).", "phonopy, phonon density of states from given force constants (14 atoms): 8 s on 1 vCPU (Intel Xeon).", "phonopy, phonon dispersion from given force constants (14 atoms): 1 s on 1 vCPU (Intel Xeon).", "Together these used 4.3 vCPU-hours."]}}